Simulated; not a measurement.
{"formula": "Ca2ZnSi3", "space_group": "Imm2", "property": "plasma frequency and Fermi velocity", "method": {"name": "r²SCAN", "program": "The DFT code and BoltzTraP2 26.3.1", "known_error": "In our tests on 28 metals, its plasma frequencies missed the measured ones by 13% in the median and were mostly too high, most of all in the magnets Fe and FeSn, at 1.7 and 2.6 times the measured."}, "notes": ["BoltzTraP2 interpolated the bands from 278 irreducible k-points. The sums over the Fermi surface are at 300 K, without spin–orbit coupling. The plasma frequency is Drude's, unscreened. All electrons are taken to have one mean free path λ, which isn't calculated. Correlations that make electrons heavier are left out."], "caution": "The crystal's structure or ground state is in some doubt; see the notes after the results.", "structure": {"cell": {"a": 4.118, "b": 4.216, "c": 14.124}, "sites": [["Ca", "2a", 0, 0, 0], ["Ca", "2b", 0, 0.5, 0.2555], ["Zn", "2a", 0, 0, 0.5884], ["Si", "2a", 0, 0, 0.4199], ["Si", "2b", 0, 0.5, 0.6689], ["Si", "2b", 0, 0.5, 0.833]], "relaxed_in": "r²SCAN", "starting_structure": "a calculated one from the Alexandria database"}, "values": {"plasma_frequency_eV": 4.36, "rms_fermi_velocity_1e5_m_per_s": 6.68, "resistivity_times_mean_free_path_1e-16_ohm_m2": 18.5, "lowest_plasma_frequency_eV": 3.65, "highest_plasma_frequency_eV": 5.29, "resistivity_times_mean_free_path_along_best_axis_1e-16_ohm_m2": 13.0, "resistivity_times_mean_free_path_along_worst_axis_1e-16_ohm_m2": 25.4}, "ground_state": {"method": "r²SCAN", "program": "dft", "energy_above_hull_meV_per_atom": 39, "magnetic_order": "none"}, "notes_on_the_results": {"notes": ["The plasma frequency is 5.29 eV along a, 3.96 along c and 3.65 along b, with a root mean square of 4.36. On their own k-mesh, these sums have 0.33 states per eV and atom at the Fermi level.", "The resistivity times λ is 13.0 × 10⁻¹⁶ Ω m² along a, 21.7 along c and 25.4 along b, with a harmonic mean of 18.5.", "The remaining notes are on the crystal's structure and ground state.", "The crystal lies 39 meV per atom above another structure of this formula, one built by analogy with a form of Ca₂BeSi₃, in space group Fmmm."]}, "run_times": {"this_property": ["r²SCAN single point with band energies (6 atoms, 392 k-points, bands at 110 k-points): 14 s on 4 vCPUs (AMD EPYC).", "r²SCAN single point with band energies, 2 runs (6 atoms, 392 k-points): 8 s (bands at 320 k-points) and 9 s (bands at 278 k-points) on 16 vCPUs.", "BoltzTraP2, band interpolation and Boltzmann transport, 2 runs (6 atoms, 3 bands): 5 s (110 irreducible k-points) and 5 s (278 irreducible k-points) on 4 vCPUs (AMD EPYC).", "Together these used 6.1 vCPU-minutes."]}}